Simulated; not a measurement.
{"material": "amorphous Zr₈₅La₁₅ oxynitride with 30% N", "nominal_atomic_percent": {"La": 5.61, "N": 18.78, "O": 43.82, "Zr": 31.79}, "how_its_cells_were_made": "The learned potential PET-MAD-S 1.6 cooled 6 melts of about 100 atoms (starting temperature 3800 to 4100 K) at 83 to 270 K/ps, with its pressure corrected to DFT's, to 45% of their starting temperature, and then to 300 K in a few ps. VASP, in r²SCAN+rVV10 without spin, then relaxed each glass's atoms and volume at 0 K. Springs kept the hot anions from pairing. So fast a quench leaves more disorder than a real glass has, and the composition may really crystallise or unmix.", "cell": "Number 1 of 6. One cell's values scatter about the glass's.", "atoms_in_the_cell": {"La": 5, "N": 19, "O": 43, "Zr": 32}, "structure": {"method": "A learned potential's quench, last relaxed in r²SCAN+rVV10 by our DFT code.", "cubic_cell_side_angstrom": 11.111, "positions_angstrom": {"La": [[2.34, 7.12, 6.33], [6.16, 7.67, 5.95], [5.13, 4.72, 8.11], [0.5, 0.06, 9.48], [2.24, 2.48, 7.16]], "N": [[5.62, 10.63, 7.34], [1.78, 6.92, 1.85], [9.71, 7.13, 10.44], [7.36, 8.39, 10.14], [8.55, 1.53, 4.53], [4.51, 1.15, 10.38], [7.36, 4.93, 1.88], [0.68, 3.61, 3.84], [8.73, 4.59, 10.05], [1.71, 9.12, 3.65], [6.48, 10.6, 1.28], [10.46, 1.97, 8.57], [9.4, 3.5, 6.51], [4.19, 9.17, 10.12], [1.89, 7.51, 8.98], [7.84, 9.65, 4.53], [0.4, 4.99, 9.88], [10.31, 9.38, 2.26], [10.16, 9.4, 8.33]], "O": [[6.29, 3.19, 3.88], [8.58, 10.81, 6.89], [0.15, 7.66, 6.65], [0.76, 9.28, 11.0], [1.03, 0.96, 0.66], [9.21, 10.36, 10.73], [0.66, 4.38, 6.91], [7.02, 1.98, 6.81], [8.84, 4.45, 4.12], [0.49, 0.59, 3.28], [2.62, 0.27, 8.37], [6.47, 6.27, 4.05], [1.09, 6.14, 4.44], [2.99, 5.19, 7.55], [1.9, 3.58, 1.37], [9.99, 6.6, 1.92], [2.51, 9.51, 6.42], [6.81, 5.24, 6.66], [5.75, 0.29, 4.02], [7.35, 0.58, 9.48], [10.62, 10.07, 5.14], [4.86, 8.76, 4.17], [4.51, 2.6, 7.3], [3.68, 6.42, 10.65], [9.64, 7.13, 4.59], [4.9, 4.12, 0.99], [5.06, 8.08, 1.57], [6.28, 5.9, 9.94], [3.8, 6.16, 3.6], [3.75, 3.67, 3.49], [9.96, 3.56, 1.6], [6.15, 3.17, 9.47], [3.05, 3.51, 9.69], [4.47, 7.76, 7.38], [0.58, 1.05, 6.21], [9.23, 1.07, 1.94], [2.94, 9.64, 1.36], [3.01, 1.08, 4.96], [7.22, 2.42, 1.01], [7.71, 8.04, 2.08], [7.89, 8.16, 7.44], [9.63, 6.11, 7.89], [3.8, 1.2, 1.91]], "Zr": [[7.57, 3.6, 5.72], [10.99, 7.55, 8.75], [10.17, 5.26, 0.25], [2.13, 4.98, 2.98], [9.12, 8.55, 0.66], [5.52, 7.69, 10.76], [6.39, 9.41, 3.0], [3.6, 2.74, 0.31], [0.4, 2.38, 2.14], [0.18, 7.68, 3.21], [6.9, 0.19, 5.73], [8.28, 2.87, 2.75], [5.44, 4.87, 2.94], [8.17, 9.88, 8.82], [4.54, 10.75, 0.51], [8.14, 6.59, 9.15], [5.59, 1.39, 8.55], [2.31, 5.42, 9.44], [2.45, 8.13, 10.9], [1.58, 10.7, 5.12], [9.45, 10.92, 3.65], [3.86, 9.74, 8.01], [3.37, 8.06, 2.86], [10.76, 4.71, 5.19], [8.28, 6.32, 3.13], [4.38, 1.74, 3.73], [9.79, 1.44, 6.71], [7.84, 0.62, 0.35], [6.92, 4.17, 11.06], [1.0, 10.32, 1.77], [9.6, 8.73, 6.23], [10.2, 4.04, 8.43]]}}, "density": {"method": "The volume that VASP's r²SCAN+rVV10 gave after the learned potential's quench.", "known_error": "It was 4% from the measured density (root mean square) in 45 oxide glasses and dense films.", "g_per_cm3": 5.53}, "thermal_conductivity": {"method": "Calculated by the harmonic theory of Allen and Feldman, in r²SCAN+rVV10 without spin, by our plane-wave PAW DFT code. That relaxed the cell's atoms again at its volume, to 0.003 eV/Å, and found its force constants by perturbation theory, at 500 eV and Γ. They were interpolated to 4×4×4 wavevectors, with the long-ranged forces of the Born charges. A mode's diffusivity sums its couplings to the others by the heat flux, and we gave that sum's delta function a Gaussian's standard deviation of 1.1 meV, which is four spacings of the lower half of the modes. The modes have Bose–Einstein statistics, and the structure is frozen at every temperature. Anharmonicity, the long free paths of sound waves, any electrons' heat and a film's interfaces are left out.", "known_error": "It usually reads low, and it failed its check on films. For about 55 bulk oxide glasses at room temperature, it gave a median 0.8 of the measured value, and 0.65 to 1.1 for eight in ten. About a quarter of those were measured as diffusivities, which we multiplied by our own heat capacities. For 19 oxide and nitride films the median was 0.8 too, but that range was 0.5 to 1.6, and it predicted the changes between one laboratory's films no better than assuming none. In–Zn and In–Ga–Zn oxides read 0.45 to 0.75, and no oxide of Hf or Zr could be checked. Other temperatures are nearly unchecked, and the cold values can be much lower still, as Si₃N₄'s was at 100 K.", "cautions": ["Some of these results are doubtful; see the notes after them."], "at_300_k_w_per_m_k": 0.941, "along_x_y_and_z_at_300_k_w_per_m_k": [1.01, 0.969, 0.846], "by_temperature_w_per_m_k": {"100 K": 0.496, "150 K": 0.677, "200 K": 0.8, "250 K": 0.884, "300 K": 0.941, "400 K": 1.01, "500 K": 1.05, "600 K": 1.07}, "notes_on_the_results": {"cautions": ["In this cell, some interpolated modes away from Γ are imaginary, and are left out."]}}, "dielectric_response": {"method": "Perturbation theory in r²SCAN+rVV10 by our DFT code, on a shifted 2×2×2 mesh, with the ions' part from the harmonic modes at Γ. One soft mode can dominate that part in a cell.", "known_error": "These weren't themselves checked against measurements. In 356 oxide cells both constants were a median 2% above those of a method in VASP, whose static constant erred by about 25% against measured oxides. That one was 1.6 to 1.8 times too high for five of nine films with much La or Zr, and only 0.4 to 0.6 of the four highest measured constants, those of Nb₂O₅, SrTa₂O₆, LaLuO₃ and a bismuth borate.", "electronic_dielectric_constant": 5.53, "static_dielectric_constant": 27.5, "mean_born_charges_e": {"La": 4.43, "N": -3.33, "O": -2.74, "Zr": 4.97}}, "notes_on_the_results": {"remarks": ["1 of the 6 melts showed Bragg peaks at first, and ended amorphous only when cooled again, faster."]}, "run_times": ["r²SCAN+rVV10 relaxation, perturbation theory with a field and Allen–Feldman sums in our DFT code (99 atoms): 660 s on 16 vCPUs (AMD EPYC)."]}